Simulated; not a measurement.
{"material": "amorphous Ge₀.₉Zr₀.₁O₂ on monolayer MoS₂", "family": "amorphous insulators on monolayer channels", "design": {"channel": "MoS2", "host": "Ge", "guest": "Zr", "share": 0.1, "nitrogen": 0}, "what": "one periodic stack of amorphous Ge₀.₉Zr₀.₁O₂ and monolayer MoS₂, with two interfaces", "formula": "Mo12Zr4Ge37H8O86S24", "method": "A stack is periodic, with one perfect trigonal prismatic sheet of 12 formula units between the two faces of a film of the insulator. The film was melted and quenched alone by the learned potential PET-MAD, with every mass set to 25 u, and four hydrogens on each face, which extra anions balance (two H₂O in an oxide). Restraints kept it within 21 Å, the anions apart, and each hydrogen on an anion near its face. That potential, with D3's dispersion, laid the sheet on the film and set the stack's height. Then r²SCAN+rVV10 relaxed its atoms for up to about eight steps at Γ, and r²SCAN at one other k-point lined up the sheet and the film's middle by the potentials at their atoms. The insulator's edges are medians over 6 cells of the glass alone, which PET-MAD quenched and r²SCAN relaxed. They are from PBE0 with 1/ε∞ of exact exchange, in one snapshot of PET-MAD's zero-point and 300 K vibrations. The sheet is cut from the 2H crystal, as r²SCAN+rVV10 relaxes that. Its edges are the free sheet's in HSE06, each moved as spin–orbit coupling moves r²SCAN's. The code is our DFT code, but for the crystal, the spin–orbit shifts and the glass's ε∞, which are VASP's.", "check_against_measurements": {"summary": "This method failed its check, against 20 barriers for holes by photoemission on MoS₂ and WS₂ of one or more layers. A change of insulator was 1.31 eV off (root mean square), where 0.5 was allowed and predicting no change gives 1.28. The values were 1.0 eV off, and the worst, one each of TiO₂ and ZnO, 2.5 eV. Three changes of channel on silica were 0.95 eV off, against 0.57. Six conduction edges by internal photoemission were from 0.4 eV too low to 1.4 eV too high. These figures are from before hydrogen was tethered to the anions in the melt. The channel's gap, which the barrier for electrons subtracts, is unchecked, as are the density, the permittivity and the bonds.", "properties": {}}, "caveats": ["The barriers rest on the dipoles of the film's faces, which the potential and the assumed amount of hydrogen set, and the standard errors leave that out. The potential feels no long-range field, and nothing keeps a film unpolarised. So a stack's barriers are for the film's middle, between faces whose own can differ by 2 eV. An insulator that is grown on a sheet may meet it quite differently, and its screening of the sheet's gap isn't included.", "A stack has a gap if r²SCAN gives it over 0.3 eV at its one k-point. The others are averaged in, and the mean is unsound if they are the majority.", "By our own rule, a cell is partly crystallised if its cations' strongest Bragg peak is over half a perfect crystal's. Glassy ones have 0.15 to 0.4 of it, and some lie between.", "The hybrid's gaps of these glasses can miss those of real films by about 2 eV either way. Silica's is 9.9 eV against a measured 8.9 (Afanas'ev and Stesmans, 2000).", "The quick quench leaves defects in some films, such as molecules of water, or silicon with under four anions."], "this_stack": {"electron_barrier_ev": 1.331, "hole_barrier_ev": 3.106, "r2scan_gap_at_one_k_point_ev": 2.136}, "mean_of_all_stacks": {"electron_barrier_ev": 1.04, "hole_barrier_ev": 3.397, "percent_with_a_gap": 100.0}, "partly_crystallised": false, "strongest_bragg_peak_of_the_cations": 0.186, "closest_pair_across_without_hydrogen": {"atoms": "S–O", "angstrom": 2.85}, "hydrogens_on_no_anion": 0, "oxygens_with_two_or_more_hydrogens": 0, "quench_ps": 15.0, "structure_from_learned_potential": {"lattice_angstrom": [[11.0, 0.0, 0.0], [-5.5, 9.526, 0.0], [0.0, 0.0, 28.167]], "sites_fractional": [["Mo", 0.1556, 0.6633, 0.0567], ["S", 0.8234, 0.3319, 0.0013], ["S", 0.8212, 0.3282, 0.1115], ["Mo", 0.3222, 0.9977, 0.0556], ["S", 0.987, 0.6624, 0.003], ["S", 0.9895, 0.6638, 0.1126], ["Mo", 0.156, 0.1634, 0.0563], ["S", 0.8226, 0.8302, 0.0015], ["S", 0.8215, 0.8309, 0.112], ["Mo", 0.3222, 0.4965, 0.0563], ["S", 0.9894, 0.1639, 0.0013], ["S", 0.9896, 0.164, 0.1113], ["Mo", 0.4883, 0.8302, 0.055], ["S", 0.1555, 0.4969, 0.0012], ["S", 0.1556, 0.4964, 0.1117], ["Mo", 0.4883, 0.3298, 0.0562], ["S", 0.154, 0.996, 0.0012], ["S", 0.1574, 0.9983, 0.1115], ["Mo", 0.6551, 0.6636, 0.0566], ["S", 0.3222, 0.3298, 0.001], ["S", 0.3224, 0.3302, 0.1115], ["Mo", 0.8219, 0.997, 0.0561], ["S", 0.4892, 0.6627, 0.0008], ["S", 0.4881, 0.6651, 0.1113], ["Mo", 0.6545, 0.1634, 0.0554], ["S", 0.3204, 0.8296, 0.0005], ["S", 0.3241, 0.8332, 0.1101], ["Mo", 0.8213, 0.4962, 0.0574], ["S", 0.4883, 0.1643, 0.0004], ["S", 0.4885, 0.1634, 0.111], ["Mo", 0.9889, 0.8305, 0.0572], ["S", 0.6561, 0.4971, 0.0017], ["S", 0.6537, 0.4964, 0.112], ["Mo", 0.9893, 0.3302, 0.0564], ["S", 0.656, 0.9971, 0.0002], ["S", 0.6529, 0.9966, 0.11], ["O", 0.7653, 0.1415, 0.3861], ["O", 0.75, 0.9708, 0.6757], ["Ge", 0.0519, 0.8487, 0.4901], ["Ge", 0.7445, 0.5903, 0.5079], ["Ge", 0.253, 0.3523, 0.5561], ["Ge", 0.4683, 0.8419, 0.8239], ["O", 0.004, 0.3729, 0.3521], ["O", 0.33, 0.7637, 0.7007], ["O", 0.7635, 0.7487, 0.6057], ["Ge", 0.1388, 0.1769, 0.4554], ["Ge", 0.547, 0.1761, 0.5255], ["Ge", 0.9897, 0.8355, 0.2827], ["O", 0.5937, 0.9159, 0.7776], ["Ge", 0.6508, 0.7143, 0.8502], ["O", 0.8401, 0.6713, 0.2816], ["O", 0.0294, 0.755, 0.4366], ["Zr", 0.5725, 0.6636, 0.5739], ["O", 0.1242, 0.2977, 0.6014], ["Zr", 0.1763, 0.8041, 0.3814], ["Ge", 0.6672, 0.9806, 0.5123], ["O", 0.7779, 0.5447, 0.7297], ["O", 0.0875, 0.5877, 0.2848], ["O", 0.5603, 0.1227, 0.3127], ["Ge", 0.7715, 0.997, 0.7955], ["O", 0.7461, 0.6843, 0.8956], ["O", 0.1669, 0.2946, 0.5014], ["O", 0.5539, 0.4718, 0.2824], ["O", 0.2957, 0.7595, 0.5982], ["O", 0.6348, 0.6659, 0.4949], ["O", 0.0226, 0.1773, 0.4135], ["O", 0.9676, 0.422, 0.5536], ["O", 0.4418, 0.6612, 0.3124], ["O", 0.7927, 0.4555, 0.6262], ["O", 0.622, 0.5715, 0.8154], ["O", 0.9228, 0.6752, 0.8151], ["O", 0.9234, 0.9476, 0.2695], ["Ge", 0.8424, 0.6339, 0.4077], ["O", 0.2862, 0.2191, 0.4196], ["Ge", 0.3623, 0.1756, 0.7146], ["O", 0.8011, 0.2033, 0.6172], ["O", 0.5372, 0.5943, 0.7266], ["O", 0.1008, 0.8296, 0.2379], ["O", 0.6355, 0.5004, 0.5548], ["O", 0.6634, 0.3133, 0.7947], ["O", 0.3726, 0.5274, 0.5526], ["Ge", 0.2159, 0.1053, 0.614], ["O", 0.7719, 0.5208, 0.4568], ["O", 0.6528, 0.9424, 0.2923], ["O", 0.2537, 0.6736, 0.3798], ["O", 0.2615, 0.6957, 0.2076], ["Ge", 0.1149, 0.3489, 0.6595], ["O", 0.5288, 0.0034, 0.649], ["O", 0.9663, 0.9015, 0.6787], ["Ge", 0.8998, 0.3886, 0.6122], ["O", 0.363, 0.502, 0.2275], ["O", 0.5069, 0.5033, 0.6309], ["O", 0.418, 0.1897, 0.4941], ["O", 0.7805, 0.0241, 0.2062], ["O", 0.7261, 0.2049, 0.7144], ["Ge", 0.1937, 0.7451, 0.2552], ["O", 0.8319, 0.1341, 0.518], ["O", 0.6408, 0.7316, 0.2353], ["O", 0.0251, 0.7412, 0.6119], ["O", 0.4936, 0.9101, 0.375], ["O", 0.682, 0.9217, 0.4559], ["O", 0.3039, 0.7917, 0.7985], ["O", 0.5302, 0.0175, 0.507], ["Ge", 0.7525, 0.9052, 0.2524], ["Zr", 0.5818, 0.4577, 0.7572], ["Ge", 0.2621, 0.8315, 0.7421], ["O", 0.9489, 0.4498, 0.7688], ["O", 0.9028, 0.7402, 0.524], ["O", 0.8924, 0.9841, 0.7596], ["O", 0.4955, 0.9643, 0.8687], ["Ge", 0.5955, 0.0939, 0.3717], ["Ge", 0.9367, 0.8372, 0.6195], ["O", 0.3273, 0.2511, 0.5784], ["Ge", 0.6592, 0.7599, 0.441], ["O", 0.5056, 0.9883, 0.2161], ["O", 0.7125, 0.311, 0.5083], ["O", 0.9673, 0.6081, 0.3705], ["Ge", 0.4435, 0.5661, 0.676], ["O", 0.4871, 0.7098, 0.8534], ["O", 0.9472, 0.3694, 0.4525], ["Ge", 0.9339, 0.2674, 0.4029], ["O", 0.5247, 0.2963, 0.6869], ["Ge", 0.4124, 0.8249, 0.6461], ["O", 0.5071, 0.6668, 0.4075], ["Ge", 0.8684, 0.3062, 0.508], ["O", 0.6957, 0.5395, 0.3689], ["Ge", 0.5143, 0.9749, 0.278], ["Ge", 0.7965, 0.2845, 0.7683], ["O", 0.0461, 0.0026, 0.5902], ["Ge", 0.9589, 0.4876, 0.3264], ["O", 0.5427, 0.2017, 0.5853], ["Ge", 0.7052, 0.0992, 0.6649], ["Ge", 0.5001, 0.5931, 0.2669], ["O", 0.233, 0.161, 0.6737], ["O", 0.2887, 0.9649, 0.4218], ["O", 0.6155, 0.8569, 0.5562], ["Ge", 0.8583, 0.627, 0.8726], ["O", 0.0666, 0.0103, 0.4807], ["O", 0.1896, 0.8558, 0.5233], ["O", 0.0348, 0.4515, 0.6539], ["O", 0.0814, 0.739, 0.7343], ["O", 0.0076, 0.2023, 0.6941], ["O", 0.77, 0.441, 0.8801], ["O", 0.548, 0.1967, 0.4056], ["O", 0.3347, 0.8561, 0.2934], ["O", 0.0165, 0.7049, 0.9049], ["O", 0.0918, 0.8755, 0.3334], ["O", 0.3351, 0.0121, 0.734], ["O", 0.2689, 0.4552, 0.69], ["O", 0.4885, 0.7169, 0.64], ["Ge", 0.1905, 0.8314, 0.5848], ["O", 0.7699, 0.8968, 0.8439], ["Ge", 0.3879, 0.1431, 0.4342], ["Ge", 0.7136, 0.5179, 0.3092], ["O", 0.8259, 0.1747, 0.8062], ["O", 0.7878, 0.4074, 0.3032], ["Ge", 0.9157, 0.0182, 0.699], ["Zr", 0.591, 0.3746, 0.6192], ["O", 0.3879, 0.2825, 0.763], ["O", 0.8137, 0.7799, 0.416], ["O", 0.2847, 0.9927, 0.6145], ["Ge", 0.9326, 0.6022, 0.7603], ["Ge", 0.4282, 0.7271, 0.3676], ["H", 0.3175, 0.5564, 0.2207], ["H", 0.8633, 0.0507, 0.1874], ["H", 0.3378, 0.7792, 0.1932], ["H", 0.5975, 0.019, 0.2021], ["H", 0.6922, 0.3454, 0.8277], ["H", 0.4795, 0.0368, 0.8563], ["H", 0.8285, 0.4133, 0.897], ["H", 0.0912, 0.7453, 0.8817]]}, "structure_after_r2scan": {"lattice_angstrom": [[11.0, 0.0, 0.0], [-5.5, 9.526, 0.0], [0.0, 0.0, 28.167]], "sites_fractional": [["Mo", 0.0721, 0.6594, 0.0558], ["S", 0.7394, 0.3271, 0.0002], ["S", 0.7389, 0.3252, 0.111], ["Mo", 0.2392, 0.9928, 0.0554], ["S", 0.9036, 0.6581, 0.0013], ["S", 0.9056, 0.6599, 0.1115], ["Mo", 0.0733, 0.1595, 0.055], ["S", 0.7391, 0.8259, 0.9998], ["S", 0.7389, 0.826, 0.1107], ["Mo", 0.239, 0.4927, 0.0555], ["S", 0.9063, 0.16, 0.9997], ["S", 0.9071, 0.1598, 0.1101], ["Mo", 0.4058, 0.8261, 0.0553], ["S", 0.0726, 0.4937, 0.0], ["S", 0.0725, 0.4928, 0.1111], ["Mo", 0.4059, 0.3263, 0.0556], ["S", 0.0722, 0.9919, 0.9998], ["S", 0.0727, 0.9932, 0.1108], ["Mo", 0.5726, 0.6593, 0.0554], ["S", 0.2398, 0.3267, 0.9998], ["S", 0.2389, 0.3259, 0.1108], ["Mo", 0.7392, 0.9926, 0.0551], ["S", 0.4058, 0.6593, 0.9999], ["S", 0.4062, 0.6594, 0.1107], ["Mo", 0.5723, 0.1592, 0.0552], ["S", 0.2386, 0.8256, 0.0001], ["S", 0.2395, 0.8269, 0.1108], ["Mo", 0.7382, 0.4926, 0.0562], ["S", 0.4057, 0.1596, 0.9999], ["S", 0.406, 0.1593, 0.1109], ["Mo", 0.9055, 0.8261, 0.0556], ["S", 0.5727, 0.4927, 0.0002], ["S", 0.5715, 0.4929, 0.1114], ["Mo", 0.9064, 0.3269, 0.0554], ["S", 0.5723, 0.9925, 0.9997], ["S", 0.573, 0.9929, 0.1103], ["O", 0.7876, 0.134, 0.3862], ["O", 0.7816, 0.9771, 0.6737], ["Ge", 0.0774, 0.8544, 0.4886], ["Ge", 0.7683, 0.5943, 0.5059], ["Ge", 0.281, 0.3602, 0.5552], ["Ge", 0.501, 0.8479, 0.8219], ["O", 0.0215, 0.3675, 0.3519], ["O", 0.3493, 0.7659, 0.6975], ["O", 0.7942, 0.7483, 0.6054], ["Ge", 0.1679, 0.1847, 0.4554], ["Ge", 0.5701, 0.183, 0.5262], ["Ge", 0.9918, 0.8203, 0.2777], ["O", 0.6262, 0.9173, 0.7753], ["Ge", 0.6825, 0.7205, 0.8511], ["O", 0.8557, 0.6489, 0.2677], ["O", 0.0559, 0.7708, 0.4331], ["Zr", 0.6023, 0.6698, 0.5743], ["O", 0.1506, 0.3032, 0.5999], ["Zr", 0.1981, 0.8049, 0.376], ["Ge", 0.689, 0.9861, 0.5158], ["O", 0.8069, 0.5502, 0.7318], ["O", 0.0961, 0.5821, 0.2858], ["O", 0.5715, 0.1168, 0.3165], ["Ge", 0.8035, 0.9999, 0.7942], ["O", 0.7754, 0.6901, 0.8968], ["O", 0.1958, 0.3058, 0.5002], ["O", 0.5632, 0.4626, 0.2872], ["O", 0.3295, 0.7667, 0.5954], ["O", 0.6594, 0.6739, 0.4971], ["O", 0.0461, 0.1765, 0.4143], ["O", 0.9898, 0.4282, 0.5525], ["O", 0.4476, 0.6509, 0.3154], ["O", 0.8289, 0.4694, 0.6272], ["O", 0.6508, 0.5762, 0.8165], ["O", 0.9526, 0.6728, 0.8188], ["O", 0.9194, 0.929, 0.2678], ["Ge", 0.8739, 0.6569, 0.4061], ["O", 0.3158, 0.2278, 0.4197], ["Ge", 0.3935, 0.1798, 0.7133], ["O", 0.8288, 0.2111, 0.6166], ["O", 0.5654, 0.5967, 0.7271], ["O", 0.118, 0.8287, 0.2361], ["O", 0.6637, 0.5038, 0.5537], ["O", 0.6903, 0.313, 0.7943], ["O", 0.4012, 0.5353, 0.5533], ["Ge", 0.2467, 0.1103, 0.6113], ["O", 0.7883, 0.5309, 0.4518], ["O", 0.6556, 0.9289, 0.2938], ["O", 0.2715, 0.672, 0.3832], ["O", 0.2795, 0.6901, 0.2116], ["Ge", 0.1442, 0.3529, 0.6584], ["O", 0.558, 0.0088, 0.649], ["O", 0.9958, 0.9039, 0.6777], ["Ge", 0.9298, 0.3963, 0.612], ["O", 0.3603, 0.4783, 0.2336], ["O", 0.5371, 0.5104, 0.6309], ["O", 0.4349, 0.1836, 0.4943], ["O", 0.7639, 0.0029, 0.2055], ["O", 0.7577, 0.2112, 0.7137], ["Ge", 0.2034, 0.7398, 0.2563], ["O", 0.8552, 0.1387, 0.5184], ["O", 0.6376, 0.7138, 0.237], ["O", 0.0603, 0.7486, 0.6102], ["O", 0.5151, 0.9054, 0.3748], ["O", 0.6891, 0.924, 0.4586], ["O", 0.3363, 0.794, 0.7963], ["O", 0.5498, 0.0194, 0.5134], ["Ge", 0.7486, 0.8894, 0.2516], ["Zr", 0.6106, 0.4615, 0.759], ["Ge", 0.2895, 0.8354, 0.7412], ["O", 0.9777, 0.4531, 0.7687], ["O", 0.929, 0.7421, 0.522], ["O", 0.9249, 0.9891, 0.758], ["O", 0.5314, 0.9755, 0.8649], ["Ge", 0.6172, 0.0898, 0.3742], ["Ge", 0.968, 0.8406, 0.6185], ["O", 0.3546, 0.2582, 0.5763], ["Ge", 0.6811, 0.7688, 0.4435], ["O", 0.4967, 0.9774, 0.2221], ["O", 0.7336, 0.3144, 0.505], ["O", 0.9902, 0.6037, 0.374], ["Ge", 0.4728, 0.5711, 0.6765], ["O", 0.5199, 0.7183, 0.853], ["O", 0.9691, 0.3691, 0.4519], ["Ge", 0.955, 0.264, 0.4031], ["O", 0.5567, 0.3015, 0.6865], ["Ge", 0.4411, 0.8305, 0.6447], ["O", 0.5303, 0.6664, 0.4101], ["Ge", 0.8902, 0.3101, 0.5074], ["O", 0.7447, 0.6014, 0.361], ["Ge", 0.5175, 0.9647, 0.2832], ["Ge", 0.8261, 0.2875, 0.7684], ["O", 0.0744, 0.0066, 0.5893], ["Ge", 0.9731, 0.4834, 0.3293], ["O", 0.5757, 0.2165, 0.5858], ["Ge", 0.7352, 0.105, 0.6644], ["Ge", 0.5019, 0.5774, 0.2706], ["O", 0.2651, 0.1623, 0.6714], ["O", 0.3124, 0.9718, 0.4142], ["O", 0.6471, 0.8662, 0.5604], ["Ge", 0.8823, 0.6233, 0.8756], ["O", 0.1045, 0.0223, 0.4834], ["O", 0.214, 0.8511, 0.5193], ["O", 0.066, 0.4572, 0.6532], ["O", 0.1078, 0.7459, 0.737], ["O", 0.0393, 0.2062, 0.693], ["O", 0.7849, 0.4366, 0.8788], ["O", 0.5774, 0.1954, 0.41], ["O", 0.3346, 0.8488, 0.2994], ["O", 0.0337, 0.6905, 0.9111], ["O", 0.0824, 0.8524, 0.3311], ["O", 0.3667, 0.0167, 0.7331], ["O", 0.2983, 0.457, 0.689], ["O", 0.5172, 0.722, 0.6408], ["Ge", 0.2227, 0.8361, 0.581], ["O", 0.8033, 0.9013, 0.8428], ["Ge", 0.4111, 0.144, 0.4336], ["Ge", 0.7342, 0.5228, 0.3066], ["O", 0.8567, 0.177, 0.8051], ["O", 0.7964, 0.4024, 0.311], ["Ge", 0.9463, 0.0221, 0.6975], ["Zr", 0.6273, 0.388, 0.6204], ["O", 0.4153, 0.286, 0.7615], ["O", 0.8423, 0.7989, 0.4225], ["O", 0.3192, 0.0012, 0.6078], ["Ge", 0.9607, 0.6055, 0.7628], ["Ge", 0.4444, 0.7207, 0.3709], ["H", 0.3173, 0.5333, 0.2243], ["H", 0.8513, 0.0468, 0.1881], ["H", 0.3554, 0.7738, 0.1971], ["H", 0.5852, 0.0101, 0.2053], ["H", 0.7152, 0.3415, 0.8279], ["H", 0.5023, 0.0397, 0.8535], ["H", 0.7848, 0.3998, 0.91], ["H", 0.1132, 0.7214, 0.89]]}, "definitions": "The barrier for holes is the channel's valence edge less the insulator's, and that for electrons is the insulator's conduction edge less the channel's. By our own rule, the glass's valence edge passes over one filled level for every 20 anions, which in oxides usually puts it 0.2 to 0.7 eV under the highest, and with nitrogen can put it further. Its conduction edge passes over up to as many empty levels that are spread over fewer than ten atoms.", "run_times": ["r²SCAN and HSE06 on the channel in our DFT code, 2 runs (3 to 12 atoms): 8 to 30 s each on 16 vCPUs (AMD EPYC, Intel Xeon).", "melt, quench and vibrations of the glass with PET-MAD, 6 runs (114 atoms): 2,086 to 2,244 s each on 4 vCPUs (AMD EPYC).", "r²SCAN relaxation of the glass in our DFT code, 6 runs (114 atoms): 181 to 609 s each on 16 vCPUs (AMD EPYC, Intel Xeon).", "levels of the glass in our DFT code, once with HSE06 and twice with dielectric-dependent PBE0, 6 runs (114 atoms): 412 to 1,887 s each on 16 vCPUs (AMD EPYC, Intel Xeon).", "melt and quench of the film with PET-MAD, 16 runs (135 atoms): 2,010 to 2,545 s each on 4 vCPUs (AMD EPYC).", "relaxation of the sheet on the film with PET-MAD and D3, 16 runs (171 atoms): 427 to 682 s each on 4 vCPUs (AMD EPYC).", "r²SCAN+rVV10 relaxation of the stack in our DFT code, 16 runs (171 atoms): 68 to 166 s each on 16 vCPUs (AMD EPYC, Intel Xeon)."]}